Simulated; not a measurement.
{"formula": "FeRh2Cu", "space_group": "P4/mmm", "property": "orbital make-up of the electronic states", "method": {"name": "r²SCAN, with Löwdin's projections of the states", "program": "our DFT code", "known_error": "In our tests on 61 crystals, our DFT code and VASP agreed within 0.05 eV on a centre and 1 point on a share nine times in ten, but another choice of orbitals often changes a share by 10 to 60% of itself, and typically moves a centre by 0.1 eV, or by 0.3 for an early metal's d and 0.7 for a metal's p."}, "notes": ["Our DFT code projects the states on free atoms' orbitals, made orthogonal by Löwdin's method, and our own script averages over energy, so counts and shares are approximate.", "A shell's centre is the mean energy of the middle 80% of its filled states, over all its element's atoms, and its marks are the means around their 10% and 90% points. Its count includes its share of the bonds, so a formally empty shell has one too.", "Energies are from the Fermi level, and states are counted down to −12 eV. A shell may have gaps between its marks, so its centre is a mean and needn't be a level. Weight in a distant band can pull a mark far out, and the centre too.", "Densities of states are of both spins, and are converged to about 5%, except beside narrow peaks and in dips. Those at the Fermi level are averaged over about 0.1 eV, so beside a steep edge they take in its tail.", "The rest of the states lies in shells that aren't named, such as most elements' outer s, or in no orbital, as between the atoms. Most metals' empty p shells aren't projected on, so their neighbours' counts and shares take in part of that weight.", "The remaining notes are on the crystal's structure and ground state.", "r²SCAN puts the magnetic metals Cr, Fe and Co too low in energy beside many of their compounds, so one that has been made can seem unstable, most of all where that element is among its competing phases.", "r²SCAN can give a metal moments that are too large, or that the real one lacks, and can choose the wrong order."], "caution": "The crystal's structure or ground state is in some doubt; see the notes after the results.", "structure": {"cell": {"a": 2.999, "c": 5.799}, "sites": [["Fe", "1a", 0, 0, 0], ["Rh", "2h", 0.5, 0.5, 0.2492], ["Cu", "1b", 0, 0, 0.5]], "relaxed_in": "r²SCAN", "starting_structure": "a calculated one from the Alexandria database"}, "values": {"filled_shells": {"Fe 3d": {"electrons_per_atom": 6.4, "centre_eV": -3.57, "lower_mark_eV": -5.3, "upper_mark_eV": -1.2}, "Rh 4d": {"electrons_per_atom": 8.4, "centre_eV": -2.52, "lower_mark_eV": -4.9, "upper_mark_eV": -0.5}, "Cu 3d": {"electrons_per_atom": 9.7, "centre_eV": -2.43, "lower_mark_eV": -4.0, "upper_mark_eV": -0.9}}, "states_at_the_fermi_level_per_eV_per_atom": 0.73, "mean_states_per_eV_per_atom_in_ranges_from_the_fermi_level": {"−1.5 to 0 eV": 1.48, "−0.3 to 0 eV": 1.1, "0 to 0.3 eV": 0.5, "0 to 1.5 eV": 0.6}, "shares_at_the_fermi_level_percent": {"Rh 4d": 60, "Cu 3d": 17, "Fe 3d": 10, "the rest": 13}, "states_at_the_fermi_level_per_eV_per_atom_of_its_element": {"Fe 3d": 0.3, "Rh 4d": 0.87, "Cu 3d": 0.5}}, "ground_state": {"method": "r²SCAN", "program": "our DFT code", "energy_above_hull_meV_per_atom": 44, "magnetic_order": "antiferromagnetic"}, "notes_on_the_results": {"notes": ["Within 1.5 eV of the Fermi level the density of states, per eV and atom and averaged over about 0.1 eV, is highest (2.26) at the lower end of that range. Within 1.5 eV of the Fermi level it is lowest (0.41) at +0.35 eV.", "The remaining notes are on the crystal's structure and ground state.", "The ground state leaves out spin–orbit coupling, which is strong on Rh, and can change or remove the moments, and with them the order and any gap."]}, "run_times": {"this_property": ["Our DFT code, r²SCAN single point with density of states (16 atoms, 432 k-points, 1,452-point k-mesh for the density of states, spin-polarised): 41 s on 16 vCPUs (AMD EPYC)."]}}